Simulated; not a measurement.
{"film": "amorphous In–Zn oxide (In:Zn = 2:1)", "defect": "an oxygen vacancy", "method": "Plane-wave PAW DFT in VASP 6.6.1, with the potentials In_d, Ga_d_GW, Zn, O and H, at 450 eV, in a periodic amorphous cell of about 72 metal atoms, made self-consistent at the one k-point (¼, ¼, ¼). Each run begins with a rough one in PBEsol, which in a charged cell gives a BRMIX warning, as it starts from neutral atoms. Every run is a single point at a structure that r²SCAN relaxed in our DFT code, in a cell that a learned potential had quenched. A defect's structure is a minimum from a search about one site. It needn't be the lowest there, nor its charge the stable one. The cell has one defect for about 100 O, and a uniform background cancels any charge. Its O are matched to the perfect film's by the least movement, which also names any vacant site, and a distance from the defect is from the nearest of that site and its H. r²SCAN and LAK are meta-GGAs, and HSE06 is a screened hybrid. A quadrupole coupling, as NMR sees it, is C_Q = eQV_zz/h, where V_zz is the largest principal value in size of the electric field gradient at the nucleus, with the atoms at rest and no spin. η is that tensor's asymmetry, from 0 to 1, and near 1 the sign of C_Q means little. Q is 2.85783 for ²H, −25.58 for ¹⁷O, 772 for ¹¹⁵In, 107 for ⁷¹Ga and 122 for ⁶⁷Zn, in mb (Pyykkö, Mol. Phys. 116, 1328, 2018), the last good to 8%. The cores are frozen, so their polarisation is left out. The atoms described are any H, any hydroxyl's O, the nearest metal to any H on metal and, where electrons are trapped, the nearby metal or pair of metals whose spheres gain most s electrons in r²SCAN. Beside an H, those must also match the metals that hold the electrons in our DFT code. If that leaves no O or no metal, the most changed one is added, which is that within 4 Å whose 1s level the defect moves most, up or down. In, Ga and Zn count as bonded to O within 2.65, 2.35 and 2.5 Å, and to H within 2.45, 2.2 and 2.25, and H to O within 1.3.", "film's_making": "The film is modelled by 8 cubic, periodic and stoichiometric cells of 168 atoms, with no surface and no hydrogen of their own. A learned potential cooled each from a melt, at 30 K/ps from 1,900 to 700 K, at no pressure. Most compositions were cooled more slowly, but those like this one then tend to crystallise. r²SCAN relaxed the cells to zero pressure, though a cube keeps a shear stress of about 1 GPa, and aged them: it put a vacancy (neutral, and +2) or a proton at each O, or a hydride beside each metal atom, relaxed, undid that and relaxed again, and kept any form that was over 0.04 eV lower with no O–O or metal–metal bond. A wider search can still find lower ones. A sputtered or ALD film isn't made so, and its structure may differ.", "known_errors": "Against PySCF's r²SCAN with all electrons in 11 small molecules, the gradients at In, Ga and Zn were on average 10 to 12% too small with the usual potentials, and 2 to 4% with semicore ones, which free the next s and p shells. With either they were about 4% too small at O, and 3% too large at H. In four cells of amorphous InGaZnO₄, semicore potentials raised In's by 10%, Ga's by 9% and Zn's by 4%. No value here is corrected for that. In five defects' cells with the usual potentials, a cutoff of 600 eV or four k-points moved an element's in r²SCAN by under 1% on average. No larger cell was tried, and no second code has repeated a film.", "lab_check": "Against seven measured couplings of Zn, Ga and O in crystalline oxides and hydroxides, r²SCAN's median miss was 20%, which misses our bar of 15%, LAK's 20% and HSE06's 18%. r²SCAN's were 20 to 26% too small at three Ga, 43% at the one Zn, and up to 17% too large at three O. With semicore potentials, which we tried afterwards, its median miss was 18%. We found none at In or H, or in a film.", "series": "Quadrupole couplings: oxygen vacancies in amorphous In–Zn oxide (In:Zn = 2:1)", "cell": {"name": "cell 2, site 128", "atoms_with_no_defect": "In48 Zn24 O96", "side_Å": 13.0, "film's_density_g/cm³": 6.48}, "charge": "+2", "metals_about_the_vacant_site_in_the_perfect_film": "In3", "atoms_within_4_Å_of_the_defect_or_described_below,_by_their_numbers_in_this_cell,_xyz_in_Å": "the vacant site: 0.00 0.00 0.00; O 147: -0.80 1.04 1.26; In 17: -1.84 0.78 -0.90; In 20: 1.19 1.20 1.73; O 100: -1.01 -0.68 -2.28; In 22: 0.47 -2.05 -1.58; O 146: 1.96 2.02 -0.07; O 128: -0.43 2.04 -2.11; O 159: -2.97 -0.66 0.45; O 125: 1.73 -0.61 -2.48; In 15: -2.01 -0.29 2.47; O 124: -0.33 -1.75 2.70; Zn 57: 1.50 -2.04 2.05; O 151: 1.40 -2.94 0.20; In 41: 2.96 0.59 -1.27; O 127: 2.37 -0.32 2.33; O 96: -1.14 -3.07 -0.73; Zn 59: 0.44 3.29 -0.94; In 46: 0.23 0.66 -3.61; O 81: 3.67 -0.97 -0.23; O 164: -3.13 2.18 0.07", "nuclei": [{"nucleus": "¹⁷O of atom 147", "is": "the most changed O within 4 Å", "neighbours_(and_how_many_O_each_metal_has)": "In at 2.05 Å (4 O), In at 2.16 Å (6 O), In at 2.38 Å (6 O), In at 2.41 Å (6 O)", "from_the_defect_Å": 1.82, "in_the_perfect_film": "In at 2.09 Å (5 O), In at 2.13 Å (6 O), In at 2.22 Å (6 O), In at 2.23 Å (6 O)", "moved_from_there_Å": 1.35, "in_the_perfect_film_in_r²SCAN": {"C_Q_MHz": 1.5, "η": 0.45}, "C_Q_MHz": {"r²SCAN": 2.45, "LAK": 2.28, "HSE06": 2.59}, "η": {"r²SCAN": 0.89, "LAK": 0.83, "HSE06": 0.94}}, {"nucleus": "¹¹⁵In of atom 20", "is": "the most changed metal within 4 Å", "neighbours": "O at 2.02, 2.05, 2.09 and 2.13 Å; nearest metal In at 3.22 Å", "from_the_defect_Å": 2.42, "in_the_perfect_film": "O at 2.09, 2.09, 2.13, 2.14 and 2.24 Å; nearest metal Zn at 3.20 Å", "moved_from_there_Å": 0.28, "in_the_perfect_film_in_r²SCAN": {"C_Q_MHz": -86, "η": 0.98}, "C_Q_MHz": {"r²SCAN": 203, "LAK": 202, "HSE06": 219}, "η": {"r²SCAN": 0.98, "LAK": 0.98, "HSE06": 0.99}}], "other_atoms_within_4_Å": {"columns": "the atom (and its neighbours), its distance from the defect in Å, C_Q in MHz in the perfect film in r²SCAN, the same here in r²SCAN, LAK and HSE06, and η here in r²SCAN", "rows": ["In 17 (6 O) 2.19 243 -152 -150 -161 0.66", "O 100 (In4) 2.58 -2.38 2.76 -2.65 2.88 0.93", "In 22 (5 O, was 6 O) 2.64 -185 -197 -196 -208 0.92", "O 146 (In3Zn) 2.82 -2.57 -2.64 -2.57 -2.75 0.94", "O 128 (In3Zn) 2.97 -2.20 -2.31 -2.18 -2.42 0.69", "O 159 (In4) 3.08 -2.56 -2.69 -2.46 -2.89 0.51", "O 125 (In3Zn) 3.08 -2.24 2.86 2.80 2.90 0.93", "In 15 (6 O) 3.20 154 -139 -138 -147 0.52", "O 124 (InZn3) 3.24 1.89 1.68 1.53 1.80 0.13", "Zn 57 (4 O) 3.26 9.0 10.0 10.2 10.3 0.27", "O 151 (In3Zn) 3.26 -1.48 -1.69 -1.59 1.86 0.98", "In 41 (4 O) 3.27 -205 -237 -233 -250 0.12", "O 127 (InZn2, was In2Zn2) 3.34 2.71 4.27 4.04 4.43 0.54", "O 96 (In4) 3.36 0.76 1.01 0.98 1.03 0.69", "Zn 59 (4 O) 3.45 24.7 26.7 27.5 27.4 0.63", "In 46 (6 O) 3.68 -171 -179 -177 -191 0.49", "O 81 (In3) 3.81 5.31 5.32 4.81 5.67 0.29", "O 164 (In4) 3.82 -1.94 1.88 1.80 1.94 0.36"]}, "run_times": ["r²SCAN ground state, with core levels and field gradients, in VASP, 2 runs (167 to 168 atoms): 731 to 851 s each on 16 vCPUs (AMD EPYC).", "LAK ground state, with core levels and field gradients, in VASP (167 atoms): 1,009 s on 16 vCPUs (AMD EPYC).", "HSE06 ground state, with core levels and field gradients, in VASP (167 atoms): 2,717 s on 16 vCPUs (AMD EPYC)."]}